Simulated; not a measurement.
{"formula": "PaF4", "space_group": "P-42_1c", "property": "Bader charges", "method": {"name": "r²SCAN, with Bader's analysis of the density", "program": "our DFT code", "known_error": "In our tests on over 100 crystals, our DFT code's and VASP's mean charges of an element differed by 0.01 e in the median, and by about 0.3 e at most, in perchlorates, where our DFT code's match a calculation with all the electrons."}, "notes": ["A Bader charge is not an oxidation state: in a salt it's usually smaller, and in an alloy it also counts how the atoms share the space.", "Our own script averages the atoms' charges, and gives any maximum of the density on a bond between two like atoms of a non-metal or metalloid to those atoms.", "The values leave out spin–orbit coupling.", "The remaining notes are on the crystal's structure and ground state.", "Few compounds of Pa have been made, so a missing competing phase is likelier than usual.", "A partly filled 5f shell has several states in r²SCAN, and a calculation can end in one that is up to 0.1 eV per atom above the lowest, with another gap and another ranking of the magnetic orders.", "r²SCAN puts the filled 5f levels of protactinium too high and the empty ones too low, so the real gap may be much wider than r²SCAN's, as it was by 1.5 to 2 eV in our tests of three dioxides.", "With spin–orbit coupling a gap in r²SCAN is usually too narrow, so it needn't be nearer the real one than the gap without.", "r²SCAN can choose the wrong magnetic order, or give one to a crystal that really has none."], "caution": "The crystal's structure or ground state is in some doubt; see the notes after the results.", "values": {"mean_charges_e": {"Pa": 3.01, "F": -0.75}, "mean_basin_volumes_Å3": {"Pa": 16.2, "F": 13.2}}, "structure": {"cell": {"a": 5.101, "c": 5.301}, "sites": [["Pa", "2a", 0, 0, 0], ["F", "8e", 0.17, 0.2568, 0.3289]], "relaxed_in": "r²SCAN", "starting_structure": "a calculated one from the Open Quantum Materials Database"}, "ground_state": {"method": "r²SCAN", "program": "our DFT code", "energy_above_hull_meV_per_atom": 7, "magnetic_order": "ferromagnetic", "kind_of_order_is_decided_in_this_method": false}, "notes_on_the_results": {"notes": ["The remaining notes are on the crystal's structure and ground state.", "The crystal lies 7 meV per atom above another structure of this formula, one built by analogy with a form of ZrF₄, in space group P2_1/c.", "The ground state's moments on protactinium are the spins alone, without the orbital moments that spin–orbit coupling brings. The real moments on protactinium, and their order, may be quite different, or they may vanish.", "The magnetic order is undecided, since the lowest states are too close to rank with confidence.", "The gap depends on the order: in r²SCAN and on the same k-points, another state, with opposed spins and no net moment, has a gap that is 0.21 eV wider."]}, "run_times": {"this_property": ["Our DFT code, r²SCAN single point with Bader charges (10 atoms, 288 k-points, spin-polarised): 70 s on 4 vCPUs (Intel Xeon)."]}}